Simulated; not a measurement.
{"material": "Ti₂Pd on ZnO(000-1)", "family": "contacts to zinc oxide and gallium oxide", "design": {"semiconductor": "ZnO", "face": "(000-1)", "contact": "Ti2Pd"}, "name": "Ti₂Pd on ZnO(000-1)", "semiconductor": "ZnO", "semiconductor_face": "(000-1)", "contact": "Ti2Pd", "contact_structure": "relaxed from COD 1522585", "contact_space_group": "I4/mmm", "spin": "none, so any magnetic order is left out", "terminating_element": null, "segregated_element": null, "method": "Periodic cells of alternating semiconductor and contact, each with two interfaces and its own orientation of the contact, which takes the strain. The learned potential PET-MAD chose each cell's endings and arrangement. Our DFT code then relaxed all but the semiconductor's middle in r²SCAN (PAW, 480 eV). A barrier joins r²SCAN's Fermi level to the bulk's HSE06 band edges through the electrostatic potential in that middle, with spin–orbit coupling in the valence edge. It is the named face's, and the interface energy is the mean of that face's and the opposite one's. The interface energy is against the bulk semiconductor and the strained contact, whose strain energy is the learned potential's, at the chemical potentials given, which are in the middle of any range that is left free, and against the pure element for any added atoms. That with no reservoir has each cell at the potentials that favour it least, of those that the two crystals allow. A relaxation has settled once its forces are under 0.12 eV/Å and the next step promises under 0.03 eV, or once they are under 0.35 eV/Å and two steps have gained under 0.03 eV.", "check_against_measurements": {"summary": "This method failed its comparison with measurements on such contacts. Against published electron barriers of 28 contacts on ZnO and β-Ga₂O₃, it was 0.57 eV off (root mean square), and 0.28 eV too low on average. The difference between two contacts was 0.75 eV off, which is worse than the 0.25 eV of predicting none, as it makes barriers vary with the metal far more than measured ones do. Compounds and interface energies are unchecked. That comparison came before the search was made to favour stoichiometric faces, and a rerun of most of its cases was still worse than predicting none. The calculated gaps of ZnO and β-Ga₂O₃ are only 2.50 and 4.19 eV, against a measured 3.35 (as quoted in Allen's thesis, University of Canterbury, 2008) and 4.88 (as quoted by Mock et al., Physical Review B 96, 245205, 2017), so hole barriers are probably too low. So these values are this method's, and aren't known to be a real contact's.", "properties": {}}, "notes": ["on this polar face the barrier is rough, as the potential's slope in the semiconductor's middle is followed in a straight line to the face", "every interface is clean and at 0 K; the search lets the outer 3 to 4 Å of each crystal mix, which for a reactive metal can take up most or all of the contact, as that may be only 11 Å thick", "the search is short and can miss the lowest arrangement, and the barriers have no image lowering or band bending", "the k-mesh is shifted to leave out the zone's centre, so states at a band's very edge aren't sampled; a negative barrier means that the Fermi level lies in the band, and its size is rough", "VASP supplied the band edges' small steps from the k-mesh to the true extrema, and the spin–orbit shift", "in choosing the cells, any more or less O than a stoichiometric face has was priced at whichever end of the semiconductor's range of chemical potentials favours it least", "the search could add or remove outer atoms, so the element that meets the contact needn't be the one that usually ends this face"], "caution": "Some of these results are doubtful; see the notes after them.", "electron_barrier_eV": -0.48, "hole_barrier_eV": 2.98, "hse06_band_gap_eV": 2.5, "interface_energy_J_per_m2": -3.47, "interface_energy_with_no_reservoir_J_per_m2": -1.46, "values_are": "means over the cells", "cells_without_a_result": 0, "barrier_standard_error_eV": 0.27, "barrier_standard_error_is": "from the 0.27 eV by which such a contact's cells usually scatter", "chemical_potentials_against_the_elements_eV": {"Zn": -1.64, "O": -1.64, "Ti": -0.35, "Pd": -0.7}, "cells": [{"contact_face": "(101)", "contact_strains_percent": [4.8, -6.0], "area_angstrom2": 63.6, "formula": "O64Pd16Ti40Zn56", "electron_barrier_eV": -0.48, "hole_barrier_eV": 2.98, "interface_energy_J_per_m2": -3.47, "rough_electron_barrier_at_the_opposite_face_eV": -0.38, "depth_of_the_deepest_atom_whose_bonding_differs_from_the_bulks_angstrom": 5.2, "k_mesh": [6, 2, 1], "largest_force_eV_per_angstrom": 0.101, "relaxation_settled": true, "thickest_mixed_layer_angstrom": 2.6, "contact_atoms": 56, "contact_atoms_over_3.6_angstrom_from_the_semiconductors": 25, "structure_from_the_learned_potential": {"lattice_angstrom": [[4.858, 2.805, 0.0], [-8.097, 8.415, 0.0], [0.158, -3.543, 35.949]], "species": ["Ti", "Ti", "Ti", "Ti", "Pd", "Pd", "Pd", "Pd", "Ti", "O", "O", "O", "Ti", "Ti", "Ti", "Ti", "Ti", "O", "O", "O", "Ti", "O", "O", "O", "O", "Ti", "O", "Ti", "O", "O", "Zn", "O", "Zn", "Zn", "Zn", "Zn", "Zn", "Zn", "Zn", "Zn", "Zn", "Zn", "Zn", "Zn", "Zn", "O", "O", "O", "O", "O", "O", "O", "Zn", "Zn", "Zn", "Zn", "Zn", "Zn", "Zn", "O", "O", "O", "O", "O", "O", "O", "Zn", "Zn", "Zn", "Zn", "Zn", "Zn", "Zn", "O", "O", "O", "O", "O", "O", "O", "Zn", "Zn", "Zn", "Zn", "Zn", "Zn", "Zn", "O", "O", "O", "O", "O", "O", "O", "Zn", "Zn", "Zn", "Zn", "Zn", "Zn", "Zn", "O", "O", "O", "O", "O", "O", "O", "Zn", "Zn", "Zn", "Zn", "Zn", "Zn", "Zn", "O", "O", "O", "O", "O", "O", "O", "Zn", "Zn", "Zn", "Zn", "Zn", "Ti", "Zn", "O", "O", "O", "O", "O", "Ti", "Ti", "Ti", "Zn", "Ti", "Ti", "Ti", "O", "O", "O", "Pd", "Pd", "Pd", "Pd", "Ti", "Ti", "Ti", "Ti", "Ti", "Ti", "Ti", "Ti", "Pd", "Pd", "Pd", "Pd", "Ti", "Ti", "Ti", "Ti", "Ti", "Ti", "Ti", "Ti", "Pd", "Pd", "Pd", "Pd", "Ti", "Ti", "Ti", "Ti"], "cartesian_positions_angstrom": [[-3.236, 9.985, -14.033], [-2.402, 7.119, -13.865], [-1.647, 4.279, -13.792], [-0.684, 1.563, -13.685], [-4.249, 5.201, -13.403], [1.487, 4.94, -13.199], [2.492, 2.336, -13.133], [-4.837, 8.035, -13.231], [-1.533, 9.096, -12.131], [-1.548, 4.636, -11.839], [-0.234, 1.746, -11.765], [-2.025, 7.174, -11.809], [-0.264, 6.148, -11.764], [-7.83, 8.299, -11.297], [-1.764, 2.835, -11.119], [-3.238, 5.697, -11.063], [1.383, 2.638, -10.923], [-3.498, 3.811, -10.484], [-5.298, 6.184, -10.468], [-3.087, 9.428, -10.309], [-4.803, 8.215, -10.599], [1.716, 0.868, -10.102], [2.347, 4.116, -9.938], [-0.195, 3.35, -9.818], [-1.006, 6.123, -9.647], [-1.694, 7.877, -9.546], [-3.425, 7.098, -9.58], [0.646, 5.066, -9.466], [-4.852, 8.439, -7.557], [-1.548, 8.567, -7.82], [1.604, 1.204, -7.888], [-0.095, 0.192, -7.565], [-1.408, 5.456, -7.601], [2.76, 3.765, -7.799], [-4.328, 6.486, -7.811], [-3.341, 9.581, -8.015], [-0.44, 3.071, -7.753], [-3.33, 3.805, -7.489], [-4.867, 8.445, -5.505], [-3.219, 5.646, -5.629], [-1.596, 8.406, -5.563], [-1.611, 2.755, -5.581], [0.013, 5.573, -5.533], [-0.03, 0.042, -5.516], [1.579, 2.804, -5.693], [1.607, 0.957, -4.937], [-4.854, 6.553, -4.951], [-3.204, 9.362, -4.991], [-3.223, 3.748, -4.94], [-1.61, 6.566, -4.918], [3.183, 3.711, -4.904], [0.008, 3.72, -4.902], [1.619, 0.935, -2.929], [-4.858, 6.545, -2.929], [-3.239, 9.35, -2.929], [-3.239, 3.74, -2.929], [-1.619, 6.545, -2.929], [3.239, 3.74, -2.929], [0.0, 3.74, -2.929], [-4.858, 8.415, -2.296], [-3.239, 5.61, -2.296], [-1.619, 8.415, -2.296], [-1.619, 2.805, -2.296], [0.0, 5.61, -2.296], [0.0, 0.0, -2.296], [1.619, 2.805, -2.296], [-4.858, 8.415, -0.316], [-3.239, 5.61, -0.316], [-1.619, 8.415, -0.316], [-1.619, 2.805, -0.316], [0.0, 5.61, -0.316], [0.0, 0.0, -0.316], [1.619, 2.805, -0.316], [1.619, 0.935, 0.316], [-4.858, 6.545, 0.316], [-3.239, 9.35, 0.316], [-3.239, 3.74, 0.316], [-1.619, 6.545, 0.316], [3.239, 3.74, 0.316], [0.0, 3.74, 0.316], [1.619, 0.935, 2.296], [-4.858, 6.545, 2.296], [-3.239, 9.35, 2.296], [-3.239, 3.74, 2.296], [-1.619, 6.545, 2.296], [3.239, 3.74, 2.296], [0.0, 3.74, 2.296], [-4.858, 8.415, 2.929], [-3.239, 5.61, 2.929], [-1.619, 8.415, 2.929], [-1.619, 2.805, 2.929], [0.0, 5.61, 2.929], [0.0, 0.0, 2.929], [1.619, 2.805, 2.929], [-4.848, 8.398, 4.899], [-3.24, 5.585, 4.884], [-1.617, 8.407, 4.895], [-1.626, 2.806, 4.886], [-0.003, 5.613, 4.888], [-0.01, 0.007, 4.874], [1.623, 2.822, 4.886], [1.618, 0.939, 5.507], [-4.841, 6.518, 5.58], [-3.23, 9.361, 5.533], [-3.244, 3.733, 5.6], [-1.637, 6.529, 5.564], [3.245, 3.748, 5.56], [-0.009, 3.745, 5.532], [1.564, 1.004, 7.435], [-3.224, 9.44, 7.477], [-1.613, 6.494, 7.499], [-4.844, 6.509, 7.522], [-0.045, 3.735, 7.482], [3.251, 3.772, 7.516], [-3.235, 3.613, 7.544], [-4.844, 8.427, 8.0], [-1.657, 8.386, 8.095], [1.621, 2.848, 8.108], [-0.032, 5.594, 8.199], [-1.599, 2.804, 8.255], [0.027, 0.041, 8.262], [-3.22, 5.53, 8.386], [-5.245, 8.708, 9.803], [-1.654, 8.275, 9.981], [1.399, 3.326, 10.026], [-0.31, 0.474, 10.163], [0.001, 5.273, 10.195], [-3.137, 5.162, 10.258], [-1.467, 2.902, 10.348], [0.026, 7.318, 10.638], [-5.789, 7.111, 10.755], [1.722, 1.528, 10.754], [-2.646, 6.761, 11.088], [-3.658, 9.147, 11.184], [3.088, 2.022, 12.174], [-4.199, 7.505, 12.198], [-2.081, 9.736, 12.387], [-2.99, 3.159, 12.333], [-0.97, 6.924, 12.454], [0.562, 1.253, 12.56], [-0.211, 4.074, 12.604], [1.47, 3.041, 12.766], [-5.796, 8.612, 12.844], [-5.135, 5.92, 12.874], [-2.121, 5.114, 14.124], [-1.324, 2.263, 14.188], [-2.895, 7.934, 14.3], [-3.684, 10.712, 14.335], [-4.758, 5.899, 14.783], [1.736, 3.141, 14.73], [-5.548, 8.746, 14.822], [0.887, 5.928, 14.794], [-1.427, 6.778, 16.067], [-2.213, 9.611, 16.174], [0.205, 1.221, 16.102], [-0.642, 3.985, 16.008], [-4.03, 7.638, 16.847], [3.257, 2.042, 16.84], [2.437, 4.827, 16.79], [-3.218, 4.82, 16.789], [-0.527, 8.556, 18.077], [-6.209, 8.583, 18.096], [1.07, 2.954, 18.066], [0.253, 5.739, 18.02], [-2.344, 6.589, 18.819], [-3.137, 9.381, 18.88], [-0.734, 0.933, 18.856], [-1.533, 3.738, 18.815], [-4.564, 7.53, 20.067], [2.757, 1.861, 20.138], [1.912, 4.662, 20.038], [-3.733, 4.66, 20.02], [-1.424, 8.358, 20.858], [-7.134, 8.296, 20.84], [0.146, 2.645, 20.858], [-0.712, 5.545, 20.785]]}, "structure_relaxed_in_r2scan": {"lattice_angstrom": [[4.858, 2.805, 0.0], [-8.097, 8.415, 0.0], [0.17, -3.514, 35.843]], "species": ["Ti", "Ti", "Ti", "Ti", "Pd", "Pd", "Pd", "Pd", "Ti", "O", "O", "O", "Ti", "Ti", "Ti", "Ti", "Ti", "O", "O", "O", "Ti", "O", "O", "O", "O", "Ti", "O", "Ti", "O", "O", "Zn", "O", "Zn", "Zn", "Zn", "Zn", "Zn", "Zn", "Zn", "Zn", "Zn", "Zn", "Zn", "Zn", "Zn", "O", "O", "O", "O", "O", "O", "O", "Zn", "Zn", "Zn", "Zn", "Zn", "Zn", "Zn", "O", "O", "O", "O", "O", "O", "O", "Zn", "Zn", "Zn", "Zn", "Zn", "Zn", "Zn", "O", "O", "O", "O", "O", "O", "O", "Zn", "Zn", "Zn", "Zn", "Zn", "Zn", "Zn", "O", "O", "O", "O", "O", "O", "O", "Zn", "Zn", "Zn", "Zn", "Zn", "Zn", "Zn", "O", "O", "O", "O", "O", "O", "O", "Zn", "Zn", "Zn", "Zn", "Zn", "Zn", "Zn", "O", "O", "O", "O", "O", "O", "O", "Zn", "Zn", "Zn", "Zn", "Zn", "Ti", "Zn", "O", "O", "O", "O", "O", "Ti", "Ti", "Ti", "Zn", "Ti", "Ti", "Ti", "O", "O", "O", "Pd", "Pd", "Pd", "Pd", "Ti", "Ti", "Ti", "Ti", "Ti", "Ti", "Ti", "Ti", "Pd", "Pd", "Pd", "Pd", "Ti", "Ti", "Ti", "Ti", "Ti", "Ti", "Ti", "Ti", "Pd", "Pd", "Pd", "Pd", "Ti", "Ti", "Ti", "Ti"], "cartesian_positions_angstrom": [[-3.252, 9.976, -13.997], [-2.394, 7.091, -13.861], [-1.709, 4.253, -13.768], [-0.725, 1.558, -13.642], [-4.243, 5.27, -13.371], [1.463, 4.782, -13.092], [2.497, 2.254, -13.093], [-4.829, 8.039, -13.195], [-1.555, 9.057, -12.134], [-1.609, 4.622, -11.821], [-0.274, 1.723, -11.714], [-2.021, 7.126, -11.782], [-0.265, 6.1, -11.778], [-7.78, 8.27, -11.342], [-1.762, 2.835, -11.091], [-3.261, 5.658, -11.033], [1.366, 2.632, -10.949], [-3.533, 3.774, -10.529], [-5.341, 6.217, -10.472], [-3.135, 9.456, -10.25], [-4.825, 8.213, -10.609], [1.74, 0.897, -10.093], [2.288, 4.078, -9.945], [-0.25, 3.29, -9.71], [-1.015, 6.136, -9.601], [-1.721, 7.875, -9.562], [-3.447, 7.078, -9.564], [0.618, 5.029, -9.433], [-4.809, 8.461, -7.546], [-1.551, 8.547, -7.825], [1.651, 1.27, -7.892], [0.045, 0.167, -7.531], [-1.449, 5.532, -7.6], [2.924, 3.581, -7.733], [-4.301, 6.537, -7.758], [-3.306, 9.587, -8.07], [-1.201, 3.132, -7.972], [-3.559, 4.012, -7.544], [-4.851, 8.454, -5.516], [-3.225, 5.681, -5.576], [-1.582, 8.394, -5.61], [-1.572, 2.748, -5.563], [0.035, 5.598, -5.587], [0.011, 0.029, -5.504], [1.61, 2.796, -5.693], [1.629, 0.959, -4.91], [-4.883, 6.571, -4.921], [-3.185, 9.348, -4.972], [-3.191, 3.761, -4.94], [-1.602, 6.573, -4.898], [3.221, 3.698, -4.884], [0.043, 3.733, -4.925], [1.619, 0.935, -2.929], [-4.858, 6.545, -2.929], [-3.239, 9.35, -2.929], [-3.239, 3.74, -2.929], [-1.619, 6.545, -2.929], [3.239, 3.74, -2.929], [0.0, 3.74, -2.929], [-4.858, 8.415, -2.296], [-3.239, 5.61, -2.296], [-1.619, 8.415, -2.296], [-1.619, 2.805, -2.296], [0.0, 5.61, -2.296], [0.0, 0.0, -2.296], [1.619, 2.805, -2.296], [-4.858, 8.415, -0.316], [-3.239, 5.61, -0.316], [-1.619, 8.415, -0.316], [-1.619, 2.805, -0.316], [0.0, 5.61, -0.316], [0.0, 0.0, -0.316], [1.619, 2.805, -0.316], [1.619, 0.935, 0.316], [-4.858, 6.545, 0.316], [-3.239, 9.35, 0.316], [-3.239, 3.74, 0.316], [-1.619, 6.545, 0.316], [3.239, 3.74, 0.316], [0.0, 3.74, 0.316], [1.619, 0.935, 2.296], [-4.858, 6.545, 2.296], [-3.239, 9.35, 2.296], [-3.239, 3.74, 2.296], [-1.619, 6.545, 2.296], [3.239, 3.74, 2.296], [0.0, 3.74, 2.296], [-4.858, 8.415, 2.929], [-3.239, 5.61, 2.929], [-1.619, 8.415, 2.929], [-1.619, 2.805, 2.929], [0.0, 5.61, 2.929], [0.0, 0.0, 2.929], [1.619, 2.805, 2.929], [-4.834, 8.408, 4.91], [-3.228, 5.591, 4.89], [-1.606, 8.416, 4.907], [-1.614, 2.816, 4.9], [0.015, 5.622, 4.899], [0.0, 0.006, 4.88], [1.632, 2.83, 4.895], [1.626, 0.943, 5.504], [-4.827, 6.527, 5.582], [-3.217, 9.367, 5.552], [-3.231, 3.744, 5.612], [-1.623, 6.535, 5.564], [3.258, 3.753, 5.556], [0.004, 3.755, 5.54], [1.572, 1.018, 7.435], [-3.195, 9.45, 7.511], [-1.585, 6.497, 7.504], [-4.797, 6.518, 7.533], [-0.001, 3.763, 7.502], [3.279, 3.776, 7.518], [-3.208, 3.644, 7.571], [-4.826, 8.439, 8.019], [-1.611, 8.391, 8.105], [1.651, 2.853, 8.118], [-0.002, 5.62, 8.227], [-1.563, 2.812, 8.232], [0.05, 0.055, 8.292], [-3.169, 5.556, 8.431], [-5.315, 8.716, 9.795], [-1.531, 8.26, 9.987], [1.481, 3.346, 10.064], [-0.35, 0.516, 10.184], [0.062, 5.309, 10.246], [-3.023, 5.2, 10.305], [-1.426, 2.921, 10.313], [0.137, 7.353, 10.718], [-5.839, 7.134, 10.778], [1.611, 1.486, 10.757], [-2.605, 6.857, 11.117], [-3.711, 9.169, 11.241], [3.07, 2.008, 12.124], [-4.253, 7.496, 12.143], [-2.12, 9.757, 12.446], [-2.942, 3.113, 12.297], [-0.973, 6.86, 12.484], [0.484, 1.244, 12.606], [-0.208, 4.05, 12.575], [1.47, 2.996, 12.823], [-5.846, 8.609, 12.872], [-5.208, 5.912, 12.88], [-2.174, 5.052, 14.081], [-1.392, 2.252, 14.204], [-3.01, 7.876, 14.281], [-3.805, 10.661, 14.345], [-4.8, 5.892, 14.772], [1.734, 3.117, 14.765], [-5.589, 8.709, 14.844], [0.868, 5.904, 14.779], [-1.454, 6.758, 15.972], [-2.23, 9.583, 16.097], [0.18, 1.203, 16.04], [-0.639, 3.967, 15.95], [-3.997, 7.634, 16.897], [3.311, 2.025, 16.938], [2.465, 4.827, 16.846], [-3.173, 4.824, 16.792], [-0.573, 8.532, 17.996], [-6.277, 8.554, 18.025], [1.04, 2.927, 17.997], [0.215, 5.74, 17.919], [-2.346, 6.579, 18.8], [-3.145, 9.356, 18.902], [-0.745, 0.952, 18.867], [-1.498, 3.746, 18.818], [-4.664, 7.472, 19.931], [2.696, 1.844, 20.034], [1.816, 4.661, 19.884], [-3.794, 4.654, 19.905], [-1.468, 8.346, 20.864], [-7.185, 8.309, 20.814], [0.159, 2.657, 20.882], [-0.731, 5.553, 20.723]]}}], "notes_on_the_results": {"notes": ["in cell 1 one or more of the contact's atoms have at least four O neighbours, as in their oxide, which the mixed layer's thickness can miss; the barrier is that of this reacted interface", "in cell 1 the two interfaces together hold much more O than the semiconductor's formula gives, as the search could add and remove atoms; a real contact with less O to draw on could have another barrier", "at electron barriers under 0.37 eV the Fermi level is inside r²SCAN's own conduction band, whose electrons may hold the barrier up", "in its cell the two crystals have mixed, so the interface isn't abrupt: the barrier there is that of the mixed layer found, and not of the contact's own crystal and face, and the interface energy includes the heat of that reaction, as far as this thin cell and short search let it go", "the search could add or remove atoms at the chemical potentials given, as if from a reservoir, and the interface energy includes what that gained; had the two crystals been their only source, with pure elements left over, the same cells would give −1.46 J/m², or less if those elements reacted in turn"]}, "run_times": ["structure search with the learned potential PET-MAD (176 atoms): 976 s on 16 vCPUs (AMD EPYC).", "r²SCAN relaxation in our DFT code (176 atoms): 499 s on 16 vCPUs (AMD EPYC).", "r²SCAN single point in our DFT code (176 atoms): 733 s on 16 vCPUs (AMD EPYC)."]}